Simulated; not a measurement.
{"property": "capture of carriers at a defect's level", "host": "β-Ga₂O₃", "formula": "Ga2O3", "space_group": "C2/m", "defect": "N on a site of O", "symbol": "N_O", "level": "(+3/+2)", "lies_on": "site 1 of O's 3 kinds (3 Ga at a mean 1.91 Å in the crystal)", "method": "Every value is calculated by DFT, and not measured, in our plane-wave PAW DFT code. Each is under its method's name: the screened hybrid HSE06; DD-r²SCAN, which is r²SCAN with a share of 1/ε∞ = 0.265 of unscreened exact exchange; the middle-range hybrid HISS; or plain r²SCAN, whose gap is too narrow. The cell has 170 sites, on r²SCAN's lattice, with one mean-value k-point and smooth cutoffs centred on 510 eV (HSE06 and HISS) and 540 eV (DD-r²SCAN and r²SCAN). Each charge's start came from a search of many sites, shapes and spins in r²SCAN and HSE06, on an earlier build. HSE06 relaxed those starts. To find two states that a downhill path joins, one charge's structure is then given the other charge and relaxed. Each method relaxed both states at those spins, and followed each along the line through the minima, with closed shells kept unpolarised. Lower electronic states were searched for at both minima's structures, and not at the other points. The points take a looser SCF tolerance than the default, which moved a test's energy by under 0.2 meV. Where the carrier leaves its orbital on the defect, the difference of the two curves is extended as a straight line. Levels have Kumagai and Oba's correction (Phys. Rev. B 89, 195205), and count from that method's own band edges. The ions beyond the cell are added, as a second vibration that a point charge displaces, to the relaxation energies, Huang–Rhys factors, light, barriers and cross-sections. Cross-sections follow Alkauskas, Yan and Van de Walle (Phys. Rev. B 90, 075202), on each method's anharmonic curves. All take HSE06's electron–phonon coupling with the bands within 26 meV of the edge, uncorrected for the cell's charge, and a point charge's Sommerfeld factor at HSE06's harmonic mean mass. That analysis is by our own code. There is no spin–orbit coupling, dispersion term, vibrational entropy or narrowing of the gap by vibrations.", "lab_check": {"result": "This kind missed most of the marks that were set before it was compared with measurements. Only its levels passed. The figures are HSE06's, mostly for Si, Ge and GaN, and no gate oxide or silicon nitride was checked.", "levels": "Passed in HSE06 and DD-r²SCAN, and missed in the other two. 55 of 57 were found, and missed by 0.13 eV on average (10% of the gap), and by up to 0.67. DD-r²SCAN's missed by 0.13, HISS's by 0.18 and r²SCAN's by 0.28. Differences within a host missed by 0.14 eV, which is 90% of their mean size, though those over 0.2 eV had the right sign in 93% of pairs. The only three in oxides (Ga₂O₃ and ZnO) were all about 0.4 eV too shallow (34 to 71% of their depth). HSE06's gaps of GaN and AlN are 8% too narrow, and the other hybrids' 5 to 16% too wide. Oxides' gaps may be further off.", "relaxation_energies": "Missed. 20 were too large by 0.17 eV on average (53% of the measured mean), as an offset and not a factor, and the other hybrids' were larger still. In GaN about 0.07 eV of that comes from how the measured ones are defined. Changes within a host were good to 28%, and those over 0.1 eV had the right sign in 96% of pairs. Ten phonon energies were 37% too low, largely as they leave out the ions beyond the cell.", "light": "Missed. All 16 energies were too low, by 0.45 eV on average (17%; DD-r²SCAN's missed by 12% and HISS's by 11%) and by up to 1.3 in ZnO, though changes over 0.2 eV within a host all had the right sign. Ten widths in GaN were within 11% on average, but their order was unreliable.", "cross_sections": "Missed badly. 30 of 44 got a value. The 16 that release under three times their relaxation energy were off by a median factor of 10, and by up to 10⁵. The other 14 were off by a median factor of about 6,000, and by up to 10¹⁰ or more, nearly all too low, as were all 7 at attractive centres.", "barriers": "Missed. The cross-sections' own had a value for only 11, which missed by 0.02 eV on average, or as much as their size. Of the 16 classical barriers on the curves, 8 were under 0.1 eV, and the rest were 0.12 to 2.3 eV. So a high barrier or a small cross-section here doesn't show that the real capture is slow."}, "known_error": "A random sample, of 69 levels of 25 defects, was repeated in HSE06 in a cell about twice as large, at one k-point. In gaps over 2 eV the levels moved by 0.3% of the gap on average, the relaxation energies by 1.5% of their mean and the barriers by 5% of theirs. In narrower gaps those were 1.3%, 7% and 27%, the last mostly in a few cases. Cross-sections typically moved under twofold, but at worst by over 10⁵ (in Ge). By the later, fuller set of those repeats, about one in nine distances between the minima, and one in seven Huang–Rhys factors, moved by 10% or more. Searching 26 crossings in all coordinates changed their barriers by about 20% of their mean, and lowered 5 by over 0.1 eV. In a small cell, VASP's HSE06 repeated 172 sums of the two relaxation energies to 0.3% of their mean in the wider gaps, and to 0.5% in the narrower. In one more it ended in another electronic state, and was 55% higher. A barrier that rests on an extended curve is rough. Searching 61 defects again, with three times the random moves, found a lower state at 7 of their 183 stable charges (4%).", "definitions": "Q is the mass-weighted distance along the straight line from the higher charge's minimum (x = 0) to the lower's (x = 1). A charge's relaxation energy is its energy at the other's structure above its own minimum. Its phonon energy is from the cell's curvature along Q about that minimum, and its Huang–Rhys factor counts the phonons in its relaxation. A barrier on the curves is the least classical energy at which the two states meet, with the carrier at its band's edge. Tunnelling or a crossing off the line can make a real activation energy far lower, and a repulsive centre's field adds to it. Marcus's is (released − λ)²/4λ, for the mean relaxation energy λ, where the two are within twofold. A capture is inverted if it releases more than the final charge's relaxation energy. Light's energies are vertical ones, between the level and that band's edge. They're given where they lie in the gap and both charges keep the carrier on the defect, and don't show that it glows. A width is at half height, for a Gaussian. It takes one vibration along the line for all those in the cell, and so is narrower than they would give wherever soft and stiff ones both take part. A cross-section is for direct capture by many phonons alone, into one final structure, and is the coefficient over √(3kT/m), with the density-of-states mass. It leaves out capture through excited or hydrogen-like states, other vibrations, Auger capture and light, so a real one can be far larger. The carrier is taken to be in its band, though many oxides trap holes by themselves. A host's atom between the sites, with an empty site beside it, has sometimes just swung aside by about 1 Å, with its bonds whole. A small v is a vacancy.", "notes_with_values_in_HSE06_unless_they_name_another_method": ["In this host HSE06 traps a hole with no defect, about 0.24 eV from its band's edge. So a defect binds one only by as much as its level is deeper than that.", "Some of these results are doubtful; see the notes after them."], "band_gap_eV": {"HSE06": 4.21, "DD-r²SCAN": 5.54, "HISS": 5.39, "r²SCAN": 3.02}, "level_above_valence_band_eV": {"HSE06": 0.64, "DD-r²SCAN": 1.17, "HISS": 1.18, "r²SCAN": -0.25}, "distance_between_the_minima_u½Å": {"HSE06": 3.07, "DD-r²SCAN": 3.09, "HISS": 3.1, "r²SCAN": 2.84}, "longest_move_of_an_atom_Å": {"HSE06": 0.23, "DD-r²SCAN": 0.23, "HISS": 0.22, "r²SCAN": 0.21}, "part_of_each_relaxation_energy_from_ions_beyond_the_cell_eV": 0.3, "states": [{"charge": 3, "net_spin_μB": 0, "structure_in_HSE06": "One N lies 0.92 Å from a 3-fold site of O, with 1 O at 1.21 Å and 2 Ga at 2.06 to 2.22 Å. One O lies between the sites, with 1 N at 1.21 Å, 3 Ga at 2.19 to 2.78 Å and 5 O at 2.65 to 2.82 Å. Those two atoms are 1.21 Å apart.", "relaxation_is_a_rough_one_from_an_extended_curve_in": "r²SCAN", "relaxation_energy_eV": {"HSE06": 1.39, "DD-r²SCAN": 1.53, "HISS": 1.61, "r²SCAN": 0.99}, "phonon_energy_meV": {"HSE06": 33, "DD-r²SCAN": 35, "HISS": 35, "r²SCAN": 31}, "Huang_Rhys_factor": {"HSE06": 37.0, "DD-r²SCAN": 39.0, "HISS": 41.0, "r²SCAN": 26.0}}, {"charge": 2, "net_spin_μB": 1, "structure_in_HSE06": "One N lies 0.86 Å from a 3-fold site of O, with 1 O at 1.34 Å and 2 Ga at 1.95 to 2.09 Å. Of the host's other atoms, these have drawn apart: Ga–O from 1.94 to 3.12 Å.", "relaxation_energy_eV": {"HSE06": 1.55, "DD-r²SCAN": 1.64, "HISS": 1.69, "r²SCAN": 1.34}, "phonon_energy_meV": {"HSE06": 34, "DD-r²SCAN": 35, "HISS": 36, "r²SCAN": 33}, "Huang_Rhys_factor": {"HSE06": 40.0, "DD-r²SCAN": 42.0, "HISS": 43.0, "r²SCAN": 35.0}}], "electron_capture": {"reaction": "N_O(+3) + e⁻ → N_O(+2)", "centre": "attractive", "energy_released_eV": {"HSE06": 3.56, "DD-r²SCAN": 4.37, "HISS": 4.21, "r²SCAN": 3.27}, "barrier_rests_on_an_extended_curve_in": "DD-r²SCAN and r²SCAN", "Marcus's_barrier_eV": {"HSE06": 0.75, "DD-r²SCAN": 1.22, "HISS": 0.99, "r²SCAN": 0.96}, "emitted_light_eV": {"HSE06": 2.02, "DD-r²SCAN": 2.73, "HISS": 2.52, "r²SCAN": 1.93}, "its_width_at_0_K_eV": {"HSE06": 0.6, "DD-r²SCAN": 0.62, "HISS": 0.63, "r²SCAN": 0.58}, "doubts_on_the_cross_section": "An attractive centre often captures much faster through its hydrogen-like states.", "direct_multiphonon_cross_section_at_300_K_cm²": {"HSE06": 2.4e-22, "DD-r²SCAN": "under 1e-24", "HISS": "under 1e-24", "r²SCAN": 4.1e-22}, "in_HSE06": {"coupling_eV_per_u½Å": 0.0048, "coupling_taken_at": "N_O(+2)", "Sommerfeld_factor_at_300_K": 23.0, "coefficient_at_300_K_cm³_per_s": 5.3e-15, "cross_section_cm²": {"150 K": 1.4e-23, "450 K": 3.8e-21}, "its_activation_energy_near_300_K_eV": 0.16}}, "hole_capture": {"reaction": "N_O(+2) + h⁺ → N_O(+3)", "centre": "repulsive", "energy_released_eV": {"HSE06": 0.64, "DD-r²SCAN": 1.17, "HISS": 1.18, "r²SCAN": -0.25}, "barrier_on_the_curves_eV": {"DD-r²SCAN": 0.02, "HISS": 0.03}, "Marcus's_barrier_eV": {"HSE06": 0.12, "DD-r²SCAN": 0.03, "HISS": 0.03, "r²SCAN": 0.43}, "absorbed_light_that_frees_the_carrier_eV": {"HSE06": 2.19, "DD-r²SCAN": 2.81, "HISS": 2.87, "r²SCAN": 1.09}, "doubts_on_the_cross_section": "A point charge overstates the repulsion of so heavy or weakly screened a carrier.", "direct_multiphonon_cross_section_at_300_K_cm²": {"HSE06": "under 1e-24", "DD-r²SCAN": 5.7e-24, "HISS": 4.1e-24, "r²SCAN": "under 1e-24"}, "in_HSE06": {"coupling_eV_per_u½Å": 0.012, "coupling_taken_at": "N_O(+3)", "Sommerfeld_factor_at_300_K": 2.8e-09}}, "agreement_between_methods": {"the_level_lies": {"in the gap's lower half": "HSE06, DD-r²SCAN and HISS", "outside the gap": "r²SCAN"}, "the_lower_barrier_on_the_curves_is": {"the hole's": "HSE06, DD-r²SCAN, HISS and r²SCAN"}, "the_electron's_capture_is": {"inverted": "HSE06, DD-r²SCAN, HISS and r²SCAN"}, "the_hole's_capture_is": {"not inverted": "HSE06, DD-r²SCAN, HISS and r²SCAN"}, "range_of_λ_among_the_hybrids_as_percent_of_its_mean": 12}, "atoms_in_HSE06": {"orbital_that_takes_the_carrier": "By Löwdin's projections at x = 0.5 and one k-point, which can make like atoms differ, it has 56% on N1 (mostly p) and 29% on O1 (mostly p), and 1% on the half of the atoms that is furthest from the defect.", "bonds_and_near_distances_that_change_most_Å_from_+3_to_+2": ["Ga2–O1 2.185 → 1.960", "N1–O1 1.213 → 1.341", "Ga3–N1 2.219 → 2.094", "Ga1–N1 2.061 → 1.948", "Ga6–O2 2.285 → 2.186", "Ga3–O3 1.933 → 1.995"], "columns": "atom | place at x = 0, in Å from the defect's middle | move to x = 1, in Å | moments at x = 0 and 1, in μB | Bader charges likewise", "nearest_atoms": ["N1 | -1.00 0.40 0.36 | -0.01 0.07 0.03 | 0.00 0.60 | -0.09 -0.51", "O1 | 0.14 0.08 0.12 | 0.08 -0.02 -0.07 | 0.00 0.25 | -0.61 -0.81", "Ga1 | -2.05 1.00 -1.31 | 0.03 -0.01 0.12 | 0.00 0.02 | 1.92 1.92", "Ga2 | 1.45 -0.47 1.79 | -0.09 0.03 -0.21 | 0.00 0.01 | 1.96 1.97", "Ga3 | -1.95 -0.62 2.09 | 0.08 0.02 -0.11 | 0.00 0.02 | 2.02 2.02", "Ga4 | 1.28 -2.19 -1.86 | -0.02 0.01 0.01 | 0.00 0.00 | 2.01 2.01", "Ga5 | 1.29 1.21 -1.86 | -0.07 -0.02 0.10 | 0.00 0.00 | 2.03 2.04", "O3 | -2.08 -2.04 3.39 | 0.02 0.02 -0.03 | 0.00 0.00 | -1.34 -1.35", "Ga6 | -0.16 4.13 4.06 | 0.01 -0.02 -0.01 | 0.00 0.00 | 2.05 2.05"]}, "curves_in_HSE06": {"columns": "x | Q in u½Å | the cell's energy in eV above its own minimum, of N_O(+3) | of N_O(+2). Brackets mark a point that the curve leaves out, as one charge's electrons are changing their state there or before it, and a dash one that wasn't obtained.", "points": ["-1.37 | -4.23 | 2.614 | –", "-1.03 | -3.16 | 1.413 | (4.649)", "-0.69 | -2.11 | 0.612 | 3.487", "-0.35 | -1.06 | 0.150 | 2.238", "0.00 | 0.00 | 0.000 | 1.249", "0.25 | 0.77 | 0.074 | 0.710", "0.50 | 1.54 | 0.290 | 0.319", "0.75 | 2.31 | 0.634 | 0.081", "1.66 | 5.11 | (2.589) | 0.612", "1.99 | 6.12 | (3.437) | 1.416", "2.32 | 7.14 | – | 2.619"]}, "host_crystal": {"primitive_cell_Å": ["0.0000 3.0398 0.0000", "-1.3888 0.0000 5.6410", "6.1283 -1.5199 0.0022"], "supercell_matrix": [[-2, -2, -1], [-4, 1, 0], [1, -1, -2]], "nearest_image_Å": 12.6, "means_over_directions_in_r²SCAN": {"optical_permittivity": 3.78, "static_permittivity": 11.0, "mean_longitudinal_optical_phonon_meV": 80}, "masses_of_one_band_and_valley_in_HSE06": {"electron": {"density_of_states": 0.27, "harmonic_mean": 0.27}, "hole": {"density_of_states": 3.7, "harmonic_mean": 3.6}}}, "notes_on_the_results": {"notes_with_values_in_HSE06_unless_they_name_another_method": ["This N_O(+3) lies 0.24 eV above the lowest that was found at that charge, and so is metastable. The level between the two charges' lowest states is at 0.89 eV from the valence band's edge.", "N_O(+3) is never the lowest charge (a negative U), by at least 0.10 eV: +4 and +2 are equal at 0.99 eV from the valence band's edge.", "At its own structure N_O(+3) has a lower electronic state than the one whose values are given: by 0.08 eV in HSE06 (net spin 0 μB), 0.17 eV in DD-r²SCAN (net spin 0 μB), 0.10 eV in HISS (net spin 0 μB) and 0.09 eV in r²SCAN (net spin 0 μB).", "At the other charge's structure N_O(+3) has a lower electronic state than the one whose values are given: by 0.07 eV in HSE06 (net spin 0 μB), 0.22 eV in DD-r²SCAN (net spin 2 μB) and 0.12 eV in HISS (net spin 0 μB).", "In r²SCAN the level lies outside the gap, so one of the two charges would give up its carrier to a band."]}, "run_times": ["HSE06 relaxation and search for lower electronic states in our DFT code, 4 runs (170 atoms): 21 to 184 s each on one H200.", "HSE06 in our DFT code: both charges' relaxations, the points of both curves, and the searches for lower electronic states (170 atoms): 366 s on one H200.", "HSE06 relaxation of the perfect supercell, and band edges in the primitive cell, in our DFT code (170 atoms): 19 s on one H200.", "HSE06 electron–phonon couplings with the band edges in our DFT code (170 atoms): 147 s on one H200.", "DD-r²SCAN in our DFT code: both charges' relaxations, the points of both curves, and the searches for lower electronic states (170 atoms): 396 s on one H200.", "DD-r²SCAN relaxation of the perfect supercell, and band edges in the primitive cell, in our DFT code (170 atoms): 17 s on one H200.", "HISS in our DFT code: both charges' relaxations, the points of both curves, and the searches for lower electronic states (170 atoms): 442 s on one H200.", "HISS relaxation of the perfect supercell, and band edges in the primitive cell, in our DFT code (170 atoms): 51 s on one H200.", "r²SCAN in our DFT code: both charges' relaxations, the points of both curves, and the searches for lower electronic states (170 atoms): 2,565 s on 32 vCPUs (Intel Xeon).", "r²SCAN relaxation of the perfect supercell, and band edges in the primitive cell, in our DFT code (170 atoms): 20 s on 32 vCPUs (AMD EPYC)."]}